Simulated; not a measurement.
{"formula": "Sc2FeCo2", "space_group": "Immm", "property": "magnetic ground state among collinear orders", "method": {"name": "r²SCAN", "program": "dft", "known_error": "On metals of V to Ni other than oxides and halides in our tests, it told rightly whether a magnet has a net moment or is an antiferromagnet in 82 of 96, made strong magnets' net moments 14% too large on average, and gave moments to 13 of 22 that have no magnetic order. Its competing phases and elements may have used any of our builds. Put on one zero, their energies agreed within 0.13 meV per atom in nine of ten, but about one magnetic run in fifty ended in another state."}, "notes": ["The moments are spins alone, and a site's is that within a sphere whose radius is about 0.4 of its atom's shortest bond.", "r²SCAN puts the magnetic metals Cr, Fe and Co too low in energy beside many of their compounds, so one that has been made can seem unstable, most of all where that element is among its competing phases.", "Plain r²SCAN's moments in the antiferromagnetic metals that we tested were about right where the measured ones are large, but 1 to 2 μB too high where those are about 2 μB or less. Plain r²SCAN also gives moments, small or large, to many metals that have no magnetic order."], "caution": "Some of these results are doubtful; see the notes after them.", "values": {"magnetic_order": "antiferromagnetic", "kind_of_order_is_decided_in_this_method": true, "net_moment_μB_per_formula_unit": 0.0, "site_moments_μB": {"Sc": [0.04, -0.04], "Fe": [2.72, -2.72], "Co": [1.34, -1.34]}, "list_of_orders": [{"order": "the ground state's order (spins opposed in none of the Co–Co pairs at 2.31 Å, none of the Co–Fe pairs at 2.35 Å, none of the Fe–Fe pairs at 3.82 Å, none of the Co–Fe pairs at 4.14 Å, all at 4.19 Å and none of the Fe–Fe pairs at 5.04 Å)", "energy_meV_per_magnetic_atom": -20}, {"order": "parallel spins", "energy_meV_per_magnetic_atom": 0}, {"order": "spins opposed in all of the Co–Co pairs at 2.31 Å, none of the Co–Fe pairs at 2.35 Å, none of the Fe–Fe pairs at 3.82 Å, all of the Co–Fe pairs at 4.14 Å, half at 4.19 Å and all of the Fe–Fe pairs at 5.04 Å", "energy_meV_per_magnetic_atom": 55}]}, "structure": {"cell": {"a": 3.876, "b": 5.043, "c": 7.916}, "sites": [["Sc", "4i", 0, 0, 0.2959], ["Fe", "2b", 0, 0.5, 0.5], ["Co", "4g", 0, 0.2726, 0]], "relaxed_in": "r²SCAN", "starting_structure": "a calculated one from the Alexandria database"}, "ground_state": {"method": "r²SCAN", "program": "dft", "energy_above_hull_meV_per_atom": 94}, "notes_on_the_results": {"notes": ["By their coarse meshes of k-points, the list's energies can be several meV off.", "Spins are parallel out to 3.88 Å, and opposed in all of the Co–Fe pairs at 4.12 Å and in none at 4.15 Å. The spins form alternating (001) layers, 4.0 Å apart.", "This is the lowest state found from 13 collinear starts. The list's distances and energies, per Fe or Co atom, are from rougher runs with fewer k-points, on the structure relaxed from parallel spins. With the two compared states relaxed and with the full k-points, this state lies 25 meV per Fe or Co atom below parallel spins. The list leaves out further states, from +113 up."]}}